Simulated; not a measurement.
{"material": "amorphous SiO₂/largely crystalline HfO₂ with an oxide layer of 50% Na and 50% Zr", "family": "dipole layers between amorphous silica and largely crystalline hafnia", "design": {"dopant": "Zr", "codopant": "Na", "share": 50}, "added_cations_1e14_per_cm2": {"Na": 3.63, "Zr": 3.63}, "method": "Learned potentials made this structure. NEP89 quenched the two films, and PET-MAD relaxed them, and then, with every mass set to 25 u, melted the middle of the stack at 5000 K, held it at 3200 K for 4.5 ps, cooled it to 1400 K in 9 ps and then to 100 K, and relaxed it. r²SCAN at 500 eV (PAW, Γ point, dipole correction) then relaxed it for up to 12 steps, towards 0.12 eV/Å. Atoms tagged 0 stayed where the potentials put them, and those tagged 2 moved as one body. The undoped stacks' and crystalline oxides' values were calculated beforehand in the DFT code, with the same PAW files. A threshold shift is the vacuum step of a blank, which is the same stack with a layer of HfO₂, less this stack's.", "check_against_measurements": "This method missed its check: for six elements, differences between mean shifts were 0.32 V off, where 0.25 was allowed and predicting no change gives 0.44. That supports a large change's direction, and not its size. The other quantities are unchecked. No measured shift was compared for Na. No measured shift was compared for Zr.", "limits": "There is no silicon channel, gate metal or fixed charge, and the layer was put at the interface by hand. The potentials have no explicit long-range electrostatics. PET-MAD's energies favour large dipoles more than r²SCAN's do, so it probably exaggerates differences between layers. The slab's free faces can set its gap. The melt's height is fixed by an assumed volume for each oxide, which the added thickness mostly repeats.", "note": "This is one small glass. Its step scatters from glass to glass by 0.6 to 1.2 V, depending on the layer, so only the mean of many is a prediction. A state's shares are as the DFT code divides it among the atoms, and another division would give other shares.", "zero_of_the_shifts": "The blank only adds HfO₂ to HfO₂, which should shift nothing, yet its vacuum step lies 0.26 ± 0.05 V from that of the stack with no layer, for an unknown cause. So the zero of these shifts is unsure by about that much, and those from the blank were mostly more negative than the measured ones.", "threshold_shift_of_all_cells_V": {"mean": -0.966, "standard_error": 0.083, "cells": 127, "mean_from_the_stack_with_no_layer": -0.701}, "r2SCAN": {"vacuum_step_hafnia_less_silica_eV": -0.443, "slab_gap_eV": 4.228, "highest_filled_state_shares": {"O": 0.96, "Si": 0.0, "Hf": 0.04, "Na": 0.0, "Zr": 0.0}, "lowest_empty_state_shares": {"O": 0.4, "Si": 0.01, "Hf": 0.48, "Na": 0.01, "Zr": 0.1}, "threshold_shift_V": -0.573, "largest_force_left_eV_per_angstrom": 0.114, "dopants": {"Na": {"effective_coordination_number": 4.22, "oxygen_bond_angstrom": 2.397, "share_of_its_oxygens_on_Si": 0.7, "share_of_its_oxygens_on_Hf": 0.55}, "Zr": {"effective_coordination_number": 4.91, "oxygen_bond_angstrom": 2.067, "share_of_its_oxygens_on_Si": 0.48, "share_of_its_oxygens_on_Hf": 0.62}}, "Si_O_Si_bridges": 40, "oxygens_on_one_Si": 16, "O_O_bonds": 0}, "structure_from_the_learned_potentials": {"cell_angstrom": [10.5, 10.5, 29.0], "elements": "O Si O O O Si Si Si Si O O Si O O O O Si O O O O O O Si O Si O O O O O Si O O O O Si O O Si O O Si O Si Si O O O Si Si Si Si O Si Si O Si O O O Si Si O O O O O O O O O O Hf O O O Hf Hf Hf O O O Hf O O O O Hf Hf Hf Hf O Hf Hf O O O O O Hf Hf O O O Hf Hf Hf O O O O O O O Hf O O O O O O O Hf O O Hf Hf Hf O O Hf O O O O Hf O O O O O O Hf O Na O Zr O Na O O Zr O O Zr Na O O Zr Na O", "tags": "100111011111110000011000110101110111101010111000010100011101000001110001222211122121211111112122112221212221222211121112211212122111221122112212111111111111111111", "positions_angstrom": [[4.568, 8.7, 11.835], [4.524, 10.298, 6.022], [1.972, 4.996, 6.568], [3.805, 0.08, 10.202], [1.739, 5.134, 10.582], [3.695, 2.179, 15.216], [3.104, 3.962, 7.139], [2.96, 10.362, 13.653], [5.075, 7.637, 10.704], [0.93, 8.795, 10.402], [1.42, 7.59, 16.224], [0.819, 9.115, 12.025], [5.08, 1.431, 15.473], [7.457, 2.356, 9.995], [4.598, 0.019, 7.66], [3.506, 0.895, 5.359], [0.924, 6.164, 7.034], [7.426, 4.479, 6.416], [9.435, 8.549, 8.732], [6.07, 5.664, 18.845], [2.543, 1.129, 14.652], [1.912, 10.171, 6.964], [0.801, 6.593, 8.603], [9.848, 1.529, 6.367], [2.457, 5.15, 13.234], [0.258, 8.696, 16.326], [3.828, 8.836, 5.798], [6.262, 0.298, 11.206], [4.62, 3.964, 6.471], [3.874, 3.955, 11.327], [5.309, 5.278, 12.987], [0.01, 7.658, 9.597], [3.237, 8.404, 8.317], [7.878, 3.627, 14.372], [4.269, 0.521, 12.87], [4.097, 6.397, 10.388], [4.764, 10.296, 11.515], [7.57, 10.186, 7.616], [8.268, 1.358, 12.41], [2.565, 8.672, 6.842], [1.086, 7.731, 12.811], [9.697, 3.078, 6.773], [8.803, 4.788, 13.83], [6.463, 7.069, 11.33], [6.647, 5.68, 12.157], [2.15, 1.126, 6.242], [9.974, 0.565, 7.68], [9.91, 5.659, 6.65], [6.497, 2.114, 7.003], [3.277, 4.987, 10.16], [7.138, 0.727, 6.432], [7.7, 1.053, 10.936], [8.919, 4.444, 7.121], [8.658, 4.427, 8.74], [4.135, 9.626, 8.945], [7.361, 3.923, 9.617], [5.371, 8.636, 9.464], [3.875, 4.47, 12.911], [6.092, 4.233, 8.618], [9.916, 9.733, 12.528], [2.488, 2.455, 7.138], [8.942, 10.105, 8.498], [6.124, 3.7, 7.074], [1.508, 7.546, 6.36], [8.492, 1.073, 5.587], [7.115, 4.604, 11.06], [8.647, 0.102, 10.023], [9.882, 6.8, 10.812], [3.309, 4.565, 8.604], [6.03, 0.002, 5.486], [0.724, 1.404, 5.51], [9.987, 4.518, 12.742], [3.636, 2.726, 21.823], [5.386, 3.843, 22.104], [0.139, 5.253, 21.622], [5.38, 5.214, 23.573], [1.901, 9.158, 20.027], [7.184, 10.338, 19.555], [7.067, 3.86, 19.25], [7.139, 1.26, 23.214], [7.137, 0.004, 21.632], [7.125, 6.631, 16.36], [1.885, 10.464, 23.586], [3.589, 9.926, 19.121], [7.134, 7.977, 21.815], [3.606, 4.88, 18.115], [7.203, 9.975, 17.57], [3.805, 7.807, 18.48], [0.148, 8.308, 19.479], [3.45, 6.18, 19.556], [9.029, 6.0, 16.983], [0.27, 4.861, 19.419], [3.624, 5.254, 21.622], [6.335, 1.398, 17.052], [8.89, 3.842, 22.107], [8.883, 5.217, 23.574], [2.01, 3.903, 19.894], [5.208, 3.46, 20.027], [8.892, 10.464, 23.584], [5.387, 10.465, 23.587], [5.384, 9.095, 22.114], [3.707, 2.85, 18.731], [3.633, 0.002, 21.63], [5.466, 9.381, 19.971], [0.139, 2.727, 21.825], [3.63, 6.505, 23.208], [1.887, 3.844, 22.111], [9.288, 2.989, 16.099], [0.138, 0.005, 21.626], [0.132, 7.979, 21.818], [5.39, 2.407, 23.634], [1.879, 7.657, 23.637], [0.041, 4.595, 17.448], [7.891, 4.275, 17.327], [5.333, 8.856, 15.993], [3.638, 1.258, 23.214], [9.61, 6.652, 18.819], [8.846, 9.217, 19.961], [4.14, 6.242, 15.947], [1.889, 2.407, 23.641], [5.384, 7.655, 23.636], [3.128, 9.024, 14.442], [4.848, 0.998, 18.489], [7.131, 6.508, 23.203], [7.358, 1.783, 18.911], [7.129, 5.253, 21.618], [3.502, 8.145, 16.215], [8.884, 9.095, 22.11], [0.138, 1.256, 23.214], [9.305, 7.948, 16.264], [5.539, 3.289, 17.432], [7.219, 8.664, 16.031], [7.14, 2.728, 21.82], [8.88, 7.657, 23.635], [9.64, 5.202, 15.183], [7.868, 6.002, 13.183], [1.882, 9.095, 22.111], [3.632, 7.978, 21.824], [7.808, 9.523, 14.373], [2.355, 1.263, 18.823], [1.883, 5.215, 23.584], [8.888, 2.408, 23.641], [2.91, 9.884, 17.191], [0.132, 6.509, 23.208], [8.964, 4.022, 19.969], [1.028, 2.668, 12.853], [7.966, 1.466, 15.831], [1.465, 0.921, 16.999], [10.268, 2.121, 14.589], [6.388, 2.102, 13.674], [1.504, 6.568, 19.568], [4.019, 3.276, 14.041], [9.223, 0.423, 14.047], [2.902, 2.624, 16.582], [1.876, 10.296, 12.442], [5.573, 5.34, 16.988], [1.945, 5.268, 16.035], [0.318, 9.405, 17.826], [0.267, 10.04, 15.405], [0.788, 5.903, 12.106], [8.298, 8.205, 12.22], [10.347, 1.893, 17.38]]}, "structure_after_r2SCAN": {"cell_angstrom": [10.5, 10.5, 29.0], "elements": "O Si O O O Si Si Si Si O O Si O O O O Si O O O O O O Si O Si O O O O O Si O O O O Si O O Si O O Si O Si Si O O O Si Si Si Si O Si Si O Si O O O Si Si O O O O O O O O O O Hf O O O Hf Hf Hf O O O Hf O O O O Hf Hf Hf Hf O Hf Hf O O O O O Hf Hf O O O Hf Hf Hf O O O O O O O Hf O O O O O O O Hf O O Hf Hf Hf O O Hf O O O O Hf O O O O O O Hf O Na O Zr O Na O O Zr O O Zr Na O O Zr Na O", "tags": "100111011111110000011000110101110111101010111000010100011101000001110001222211122121211111112122112221212221222211121112211212122111221122112212111111111111111111", "positions_angstrom": [[4.636, 8.698, 11.791], [4.524, 10.298, 6.022], [1.972, 4.996, 6.568], [3.828, 0.088, 10.192], [1.777, 5.218, 10.582], [3.798, 2.16, 15.124], [3.104, 3.962, 7.139], [3.005, 10.373, 13.576], [5.138, 7.647, 10.651], [0.996, 8.799, 10.336], [1.552, 7.566, 16.047], [0.868, 9.151, 11.953], [5.192, 1.418, 15.332], [7.467, 2.348, 9.937], [4.598, 0.019, 7.66], [3.506, 0.895, 5.359], [0.924, 6.164, 7.034], [7.426, 4.479, 6.416], [9.435, 8.549, 8.732], [6.165, 5.653, 18.694], [2.623, 1.121, 14.598], [1.912, 10.171, 6.964], [0.801, 6.593, 8.603], [9.848, 1.529, 6.367], [2.505, 5.188, 13.216], [0.4, 8.688, 16.13], [3.828, 8.836, 5.798], [6.307, 0.299, 11.154], [4.62, 3.964, 6.471], [3.891, 3.979, 11.298], [5.338, 5.335, 12.924], [0.028, 7.672, 9.588], [3.237, 8.404, 8.317], [7.912, 3.665, 14.298], [4.323, 0.537, 12.815], [4.153, 6.413, 10.336], [4.819, 10.296, 11.482], [7.57, 10.186, 7.616], [8.307, 1.409, 12.353], [2.565, 8.672, 6.842], [1.108, 7.78, 12.772], [9.697, 3.078, 6.773], [8.854, 4.783, 13.706], [6.531, 7.074, 11.241], [6.688, 5.707, 12.108], [2.15, 1.126, 6.242], [9.974, 0.565, 7.68], [9.91, 5.659, 6.65], [6.497, 2.114, 7.003], [3.304, 5.024, 10.147], [7.138, 0.727, 6.432], [7.731, 1.069, 10.902], [8.919, 4.444, 7.121], [8.658, 4.427, 8.74], [4.135, 9.626, 8.945], [7.364, 3.917, 9.606], [5.4, 8.652, 9.41], [3.918, 4.505, 12.879], [6.092, 4.233, 8.618], [9.97, 9.804, 12.388], [2.488, 2.455, 7.138], [8.942, 10.105, 8.498], [6.124, 3.7, 7.074], [1.508, 7.546, 6.36], [8.492, 1.073, 5.587], [7.126, 4.579, 11.053], [8.684, 0.118, 10.008], [9.908, 6.84, 10.816], [3.309, 4.565, 8.604], [6.03, 0.002, 5.486], [0.724, 1.404, 5.51], [9.985, 4.494, 12.569], [3.853, 2.654, 21.603], [5.603, 3.77, 21.884], [0.356, 5.18, 21.402], [5.596, 5.141, 23.353], [2.126, 9.086, 19.815], [7.425, 10.295, 19.348], [7.264, 3.838, 19.069], [7.356, 1.187, 22.994], [7.354, -0.07, 21.412], [7.275, 6.619, 16.23], [2.102, 10.391, 23.366], [3.813, 9.875, 18.946], [7.351, 7.904, 21.594], [3.774, 4.85, 17.928], [7.318, 9.943, 17.366], [4.021, 7.776, 18.261], [0.379, 8.247, 19.278], [3.718, 6.154, 19.361], [9.194, 6.008, 16.804], [0.48, 4.818, 19.208], [3.842, 5.181, 21.402], [6.47, 1.377, 16.887], [9.107, 3.769, 21.887], [9.1, 5.144, 23.354], [2.194, 3.809, 19.684], [5.406, 3.419, 19.826], [9.109, 10.391, 23.364], [5.604, 10.392, 23.367], [5.601, 9.022, 21.894], [3.865, 2.818, 18.584], [3.85, -0.07, 21.41], [5.7, 9.339, 19.756], [0.356, 2.654, 21.605], [3.847, 6.432, 22.988], [2.104, 3.771, 21.89], [9.46, 2.992, 15.974], [0.355, -0.068, 21.406], [0.35, 7.906, 21.598], [5.607, 2.334, 23.413], [2.096, 7.584, 23.417], [0.197, 4.549, 17.233], [8.052, 4.3, 17.18], [5.456, 8.84, 15.714], [3.855, 1.185, 22.994], [9.833, 6.603, 18.63], [9.067, 9.158, 19.743], [4.305, 6.206, 15.756], [2.106, 2.334, 23.421], [5.601, 7.582, 23.416], [3.183, 9.006, 14.302], [5.003, 0.982, 18.311], [7.348, 6.434, 22.983], [7.534, 1.757, 18.719], [7.346, 5.18, 21.398], [3.652, 8.103, 16.038], [9.102, 9.022, 21.89], [0.356, 1.183, 22.994], [9.444, 7.951, 16.108], [5.732, 3.271, 17.253], [7.329, 8.632, 15.852], [7.358, 2.655, 21.6], [9.097, 7.584, 23.414], [9.768, 5.225, 14.994], [7.917, 6.03, 13.117], [2.099, 9.022, 21.891], [3.849, 7.905, 21.603], [7.928, 9.508, 14.217], [2.522, 1.196, 18.714], [2.1, 5.142, 23.364], [9.105, 2.335, 23.42], [3.11, 9.851, 17.024], [0.349, 6.436, 22.987], [9.176, 3.97, 19.758], [1.026, 2.646, 12.573], [8.13, 1.456, 15.683], [1.626, 0.851, 16.939], [10.372, 2.175, 14.414], [6.463, 2.134, 13.574], [1.746, 6.504, 19.371], [4.085, 3.294, 13.976], [9.318, 0.455, 13.966], [3.054, 2.601, 16.507], [1.936, 10.328, 12.354], [5.73, 5.309, 16.815], [2.14, 5.213, 15.874], [0.512, 9.393, 17.635], [0.389, 10.026, 15.21], [0.812, 5.934, 12.116], [8.348, 8.253, 12.18], [10.5, 1.853, 17.212]]}, "run_times": ["melt and quench of 2 cells with the learned potential PET-MAD, 64 runs (162 atoms): 2,088 to 6,656 s each on 4 vCPUs (AMD EPYC, Intel Xeon).", "r²SCAN relaxation, 127 runs (162 atoms): 109 to 982 s each on 16 vCPUs (AMD EPYC, Intel Xeon).", "HSE06 single point, 4 runs (162 atoms): 477 to 1,001 s each on 16 vCPUs (AMD EPYC, Intel Xeon)."]}